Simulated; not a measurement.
{"formula": "Zr3AuZn3", "space_group": "Imm2", "property": "plasma frequency and Fermi velocity", "method": {"name": "r²SCAN", "program": "The DFT code and BoltzTraP2 26.3.1", "known_error": "In our tests on 28 metals, its plasma frequencies missed the measured ones by 13% in the median and were mostly too high, most of all in the magnets Fe and FeSn, at 1.7 and 2.6 times the measured."}, "notes": ["BoltzTraP2 interpolated the bands from 686 irreducible k-points. The sums over the Fermi surface are at 300 K, without spin–orbit coupling. The plasma frequency is Drude's, unscreened. All electrons are taken to have one mean free path λ, which isn't calculated. Correlations that make electrons heavier are left out.", "These are the figures of the magnetic order that is given, and can change much with that order."], "caution": "The crystal's structure or ground state is in some doubt; see the notes after the results.", "structure": {"cell": {"a": 3.251, "b": 4.276, "c": 18.667}, "sites": [["Zr", "2a", 0, 0, 0], ["Zr", "2a", 0, 0, 0.401], ["Zr", "2b", 0, 0.5, 0.1971], ["Au", "2b", 0, 0.5, 0.7664], ["Zn", "2a", 0, 0, 0.5584], ["Zn", "2a", 0, 0, 0.8452], ["Zn", "2b", 0, 0.5, 0.629]], "relaxed_in": "r²SCAN", "starting_structure": "a calculated one from the Alexandria database"}, "values": {"plasma_frequency_eV": 3.0, "rms_fermi_velocity_1e5_m_per_s": 3.2, "resistivity_times_mean_free_path_1e-16_ohm_m2": 18.9, "lowest_plasma_frequency_eV": 1.62, "highest_plasma_frequency_eV": 4.08, "resistivity_times_mean_free_path_along_best_axis_1e-16_ohm_m2": 10.8, "resistivity_times_mean_free_path_along_worst_axis_1e-16_ohm_m2": 59.6, "spin_polarisation_of_current_percent": 26}, "ground_state": {"method": "r²SCAN", "program": "dft", "energy_above_hull_meV_per_atom": 69, "magnetic_order": "ferromagnetic", "kind_of_order_is_decided_in_this_method": false}, "notes_on_the_results": {"notes": ["The plasma frequency is 4.08 eV along a, 2.79 along b and 1.62 along c, with a root mean square of 3.00.", "The resistivity times λ is 10.8 × 10⁻¹⁶ Ω m² along a, 20.3 along b and 59.6 along c, with a harmonic mean of 18.9.", "The mean plasma frequency is 2.39 eV for the majority spin and 1.82 eV for the minority spin, which add in squares. In these sums the two spins have 0.28 and 0.35 states per eV and atom, with root-mean-square velocities of 3.83 and 2.59 × 10⁵ m/s. With one relaxation time, the current's spin polarisation is 26%, in favour of the majority spin.", "The remaining notes are on the crystal's structure and ground state.", "The magnetic order is undecided, since the lowest states are too close to rank with confidence. DFT often gives a metal weak moments that the real one lacks, so this one's may not be real."]}, "run_times": {"this_property": ["r²SCAN single point with band energies, 5 runs (7 atoms, 720 k-points, spin-polarised): from 24 s (bands at 120 k-points) to 47 s (bands at 686 k-points) on 16 vCPUs (AMD EPYC), summing to 3.1 min.", "BoltzTraP2, band interpolation and Boltzmann transport, 3 runs (7 atoms, 12 bands): from 5 s (120 irreducible k-points) to 6 s (686 irreducible k-points) on 4 vCPUs (AMD EPYC), summing to 17 s.", "Together these used 51 vCPU-minutes."]}}